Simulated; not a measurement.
{"series": "Core levels after a step on hydroxylated monoclinic ZrO₂(-111), with 4.5 bridging OH per nm²: M(NEtMe)₄ binds at O–H and loses NEtMe as HNEtMe", "what_changes": "the central atom M", "about": "These values are gathered from the members' own records, and the series may have further members that aren't given here. A pair of members is compared in the methods that have both. The methods disagree on it if two put it in opposite orders, each by more than any stated margin, and it's otherwise too close to tell if one is within that margin. Signs are counted likewise. A percentage is null where the mean size is within the margin. Agreement between methods doesn't show that they're right.", "quantities": [{"quantity": "N 1s binding energy from the clean face's vacuum level, in eV", "methods_and_checks": ["Plane-wave PAW DFT in VASP 6.6.1, as the difference of total energies with and without a core hole, corrected on a surface for the hole's periodic images. Each functional takes the same structure, which r²SCAN+rVV10 in our DFT code relaxed, mostly from a learned potential's proposal. Each element's binding energies are tied to one measured line, so the functionals' agreement on their size shows little, and it's their changes between members that test them. The runs have a frozen core, and on our test molecules r²SCAN's 2p shifts of Al, Si, P and S were on average 6 to 7% larger than all-electron PySCF's, by up to 0.6 eV, and some metals' were off by as large a share or more. A small shift whose initial- and final-state parts nearly cancel can be off by a larger one. A member with unlike atoms of an element gives the sort that its note names. Unless the quantity names an element, that atom can be of another element from one member to the next, as the one that binds comes first. Outside metals each face has its own zero, its vacuum level, so a change of binding energy between faces includes that of their potentials, and spectra wouldn't show it as it stands. Members can differ in their site and coverage, and their own records have the known errors."], "members": [{"member": "Hf", "note": "1s of N in C9H24HfN3, bonded to 2 C and Hf, and to Zr of the surface; its sort is unchecked against measurements", "r²SCAN": 402.52, "HSE06": 402.61, "PBEsol": 402.69}, {"member": "Zr", "note": "1s of N in C9H24N3Zr, bonded to 2 C and Zr, and to Zr of the surface; its sort is unchecked against measurements", "r²SCAN": 402.46, "HSE06": 402.55, "PBEsol": 402.64}], "agreement": {"margin": 0.1, "all methods": {"on_each_member's_sign": {"agree": 2, "disagree": 0}, "on_each_pair's_order": {"agree": 0, "disagree": 0, "too_close_to_tell": 1}}, "HSE06 against r²SCAN": {"on_each_member's_sign": {"agree": 2, "disagree": 0}, "on_each_pair's_order": {"agree": 0, "disagree": 0, "too_close_to_tell": 1}, "mean_difference": 0.09, "mean_absolute_difference_as_percent_of_the_mean_size": 0.0, "mean_absolute_difference_in_changes_between_members_as_percent_of_their_mean_size": null}, "PBEsol against r²SCAN": {"on_each_member's_sign": {"agree": 2, "disagree": 0}, "on_each_pair's_order": {"agree": 0, "disagree": 0, "too_close_to_tell": 1}, "mean_difference": 0.175, "mean_absolute_difference_as_percent_of_the_mean_size": 0.0, "mean_absolute_difference_in_changes_between_members_as_percent_of_their_mean_size": null}}}, {"quantity": "C 1s binding energy from the clean face's vacuum level, in eV", "methods_and_checks": ["Plane-wave PAW DFT in VASP 6.6.1, as the difference of total energies with and without a core hole, corrected on a surface for the hole's periodic images. Each functional takes the same structure, which r²SCAN+rVV10 in our DFT code relaxed, mostly from a learned potential's proposal. Each element's binding energies are tied to one measured line, so the functionals' agreement on their size shows little, and it's their changes between members that test them. The runs have a frozen core, and on our test molecules r²SCAN's 2p shifts of Al, Si, P and S were on average 6 to 7% larger than all-electron PySCF's, by up to 0.6 eV, and some metals' were off by as large a share or more. A small shift whose initial- and final-state parts nearly cancel can be off by a larger one. A member with unlike atoms of an element gives the sort that its note names. Unless the quantity names an element, that atom can be of another element from one member to the next, as the one that binds comes first. Outside metals each face has its own zero, its vacuum level, so a change of binding energy between faces includes that of their potentials, and spectra wouldn't show it as it stands. Members can differ in their site and coverage, and their own records have the known errors."], "members": [{"member": "Hf", "note": "1s of C in C9H24HfN3, bonded to 3 H and N; its sort is unchecked against measurements", "r²SCAN": 290.27, "HSE06": 290.3, "PBEsol": 290.26}, {"member": "Zr", "note": "1s of C in C9H24N3Zr, bonded to 3 H and N; its sort is unchecked against measurements", "r²SCAN": 289.93, "HSE06": 289.97, "PBEsol": 289.89}], "agreement": {"margin": 0.1, "all methods": {"on_each_member's_sign": {"agree": 2, "disagree": 0}, "on_each_pair's_order": {"agree": 1, "disagree": 0}}, "HSE06 against r²SCAN": {"on_each_member's_sign": {"agree": 2, "disagree": 0}, "on_each_pair's_order": {"agree": 1, "disagree": 0}, "mean_difference": 0.035, "mean_absolute_difference_as_percent_of_the_mean_size": 0.0, "mean_absolute_difference_in_changes_between_members_as_percent_of_their_mean_size": 2.9}, "PBEsol against r²SCAN": {"on_each_member's_sign": {"agree": 2, "disagree": 0}, "on_each_pair's_order": {"agree": 1, "disagree": 0}, "mean_difference": -0.025, "mean_absolute_difference_as_percent_of_the_mean_size": 0.0, "mean_absolute_difference_in_changes_between_members_as_percent_of_their_mean_size": 8.8}}}, {"quantity": "shift from the substrate's own line, of a surface atom that the species has changed, in eV", "methods_and_checks": ["Plane-wave PAW DFT in VASP 6.6.1, as the difference of total energies with and without a core hole, corrected on a surface for the hole's periodic images. Each functional takes the same structure, which r²SCAN+rVV10 in our DFT code relaxed, mostly from a learned potential's proposal. Each element's binding energies are tied to one measured line, so the functionals' agreement on their size shows little, and it's their changes between members that test them. The runs have a frozen core, and on our test molecules r²SCAN's 2p shifts of Al, Si, P and S were on average 6 to 7% larger than all-electron PySCF's, by up to 0.6 eV, and some metals' were off by as large a share or more. A small shift whose initial- and final-state parts nearly cancel can be off by a larger one. A member with unlike atoms of an element gives the sort that its note names. Unless the quantity names an element, that atom can be of another element from one member to the next, as the one that binds comes first. Outside metals each face has its own zero, its vacuum level, so a change of binding energy between faces includes that of their potentials, and spectra wouldn't show it as it stands. Members can differ in their site and coverage, and their own records have the known errors."], "members": [{"member": "Hf", "note": "3d5/2 of surface Zr bonded to 6 O, and to N of the species; its sort is unchecked against measurements", "r²SCAN": -0.04, "HSE06": 0.0, "PBEsol": -0.04}, {"member": "Zr", "note": "3d5/2 of surface Zr bonded to 6 O, and to N of the species; its sort is unchecked against measurements", "r²SCAN": -0.04, "HSE06": -0.01, "PBEsol": -0.04}], "agreement": {"margin": 0.1, "all methods": {"on_each_member's_sign": {"agree": 0, "disagree": 0, "too_close_to_tell": 2}, "on_each_pair's_order": {"agree": 0, "disagree": 0, "too_close_to_tell": 1}}, "HSE06 against r²SCAN": {"on_each_member's_sign": {"agree": 0, "disagree": 0, "too_close_to_tell": 2}, "on_each_pair's_order": {"agree": 0, "disagree": 0, "too_close_to_tell": 1}, "mean_difference": 0.035, "mean_absolute_difference_as_percent_of_the_mean_size": null, "mean_absolute_difference_in_changes_between_members_as_percent_of_their_mean_size": null}, "PBEsol against r²SCAN": {"on_each_member's_sign": {"agree": 0, "disagree": 0, "too_close_to_tell": 2}, "on_each_pair's_order": {"agree": 0, "disagree": 0, "too_close_to_tell": 1}, "mean_difference": 0.0, "mean_absolute_difference_as_percent_of_the_mean_size": null, "mean_absolute_difference_in_changes_between_members_as_percent_of_their_mean_size": null}}}]}